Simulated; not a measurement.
{"formula": "PbAc2Br2", "space_group": "R-3m", "property": "effective masses", "method": {"name": "r²SCAN+rVV10 without spin–orbit coupling or phonons, as the bare bands' conductivity masses, averaged over each edge's carriers at 300 K", "program": "The DFT code and BoltzTraP2 26.3.1", "known_error": "Without spin–orbit coupling, masses in compounds of Tl, Pb, Bi, Po or At can be far off, and in our tests on two lead chalcogenides were about four times the measured ones or more."}, "notes": ["A carrier's mass is the harmonic mean over directions.", "The distance to the next band is the least at one k-point, among the states within 0.1 eV of the edge.", "Spin–orbit coupling on its heavy atoms can change the masses markedly.", "Spin–orbit coupling splits a degenerate valence top, and can make the holes' density-of-states mass lighter.", "Coordinates of k are in the reciprocal axes of the conventional cell.", "The remaining notes are on the crystal's structure and ground state.", "The ground state's two gaps alone don't show whether spin–orbit coupling has inverted the bands.", "Without spin–orbit coupling, the gap in r²SCAN+rVV10 of a compound of Pb, Bi or Po can be far wider than the real one, as it is in PbTe and Bi₂Te₃.", "With spin–orbit coupling a gap in r²SCAN+rVV10 is usually too narrow, unless the bands are inverted, so it needn't be nearer the real one than the gap without."], "values": {"electron_mass_mₑ": 0.38, "electron_masses_by_direction_mₑ": {"in the ab plane": 0.29, "along c": 0.97}, "electron_density_of_states_mass_mₑ": 1.1, "effective_density_of_conduction_states_at_300_K_per_cm3": 3.1e+19, "conduction_bottom_at": "zone-boundary point k = (0, 0.5, 1)", "distance_to_the_next_conduction_band_eV": 1.6, "hole_mass_mₑ": 1.4, "hole_masses_by_direction_mₑ": {"in the ab plane": 0.99, "along c": 11}, "hole_density_of_states_mass_mₑ": 3.0, "effective_density_of_valence_states_at_300_K_per_cm3": 1.3e+20, "valence_top_at": "Γ", "distance_to_the_next_valence_band_eV": 0.0}, "structure": {"cell": {"a": 4.778, "c": 29.721}, "sites": [["Pb", "3a", 0, 0, 0], ["Ac", "6c", 0, 0, 0.3962], ["Br", "6c", 0, 0, 0.2139]], "relaxed_in": "r²SCAN+rVV10", "starting_structure": "a calculated one from the Alexandria database"}, "ground_state": {"method": "r²SCAN+rVV10", "program": "dft", "energy_above_hull_meV_per_atom": 50, "magnetic_order": "none"}, "notes_on_the_results": {"notes": ["Two bands meet at the valence top, to within 5 meV."]}, "run_times": {"this_property": ["r²SCAN+rVV10 single point with band energies (5 atoms, 196 k-points, bands at 42 k-points): 38 s on 4 vCPUs (Intel Xeon).", "r²SCAN+rVV10 single point with band energies, 5 runs (5 atoms, 196 k-points): from 17 s (bands at 252 k-points) to 23 s (bands at 320 k-points) on 16 vCPUs (Intel Xeon), summing to 98 s.", "BoltzTraP2, band interpolation and Boltzmann transport (5 atoms, 3 bands, 717 irreducible k-points): 27 s on 4 vCPUs (AMD EPYC).", "Together these used 30 vCPU-minutes."]}}